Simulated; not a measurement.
{"formula": "NaPuWO4(SeO4)", "space_group": "I-4", "property": "refractive index and optical absorption", "method": {"name": "r²SCAN by independent particles, moved to HSE06's gap, without excitons, local fields, phonons or spin–orbit coupling", "program": "dft", "known_error": "In our test on PbTe, whose gap spin–orbit coupling nearly closes, this method falsely made it a solar cell of 28% efficiency."}, "notes": ["Spin–orbit coupling, which is left out, splits a partly filled f shell, and may change the gap and this spectrum markedly.", "The onsets share the error of HSE06's gap. We have no test on such magnets, and in our tests on four magnetic dioxides of actinides HSE06 missed the measured gap by 0.3 eV on average.", "The remaining notes are on the crystal's structure and ground state.", "A partly filled 5f shell has several states in r²SCAN, and a calculation can end in one that is up to 0.1 eV per atom above the lowest, with another gap and another ranking of the magnetic orders.", "r²SCAN puts the filled 5f levels of plutonium too high and the empty ones too low, so the real gap may be much wider than r²SCAN's, as it was by 1.5 to 2 eV in our tests of three dioxides.", "With spin–orbit coupling a gap in r²SCAN is usually too narrow, so it needn't be nearer the real one than the gap without.", "r²SCAN can choose the wrong magnetic order, or give one to a crystal that really has none."], "caution": "Some of these results are doubtful; see the notes after them.", "values": {"refractive_index_at_long_wavelengths": 1.89, "electronic_permittivity": 3.57, "refractive_index_at_589_nm": 1.92, "refractive_index_at_589_nm_by_polarisation": {"across c": 1.92, "along c": 1.93}, "birefringence_at_long_wavelengths": 0.008, "birefringence_at_589_nm": 0.014, "abbe_number": 31, "onset_of_direct_absorption_at_1_per_μm_eV": 2.99, "onset_above_band_gap_eV": 0.06, "onset_of_direct_absorption_at_10_per_μm_eV": 5.15, "direct_absorption_at_589_nm_per_μm": 0, "efficiency_of_an_ideal_solar_cell_0.5_μm_thick_by_direct_absorption_percent": 3.7}, "structure": {"cell": {"a": 5.239, "c": 11.532}, "sites": [["Na", "2a", 0, 0, 0], ["Pu", "2c", 0, 0.5, 0.25], ["W", "2b", 0, 0, 0.5], ["Se", "2d", 0, 0.5, 0.75], ["O", "8g", 0.1314, 0.2524, 0.4146], ["O", "8g", 0.1439, 0.7204, 0.8291]], "relaxed_in": "r²SCAN", "starting_structure": "a calculated one from the Open Quantum Materials Database"}, "ground_state": {"method": "r²SCAN", "program": "dft", "energy_above_hull_meV_per_atom": 72, "magnetic_order": "ferromagnetic", "kind_of_order_is_decided_in_this_method": false}, "notes_on_the_results": {"notes": ["Spin–orbit coupling takes much of r²SCAN's gap, so this spectrum, which lacks it, may be far from the real one.", "Every transition is moved up by 2.36 eV, which makes the least direct gap 2.93 eV, as in HSE06. That is also its band gap.", "The transition across r²SCAN's least direct gap, at Γ, is forbidden or nearly so: its Kane energy 2|p|²/m is under 0.01 eV. No transition at that point up to 3.0 eV higher has a mean Kane energy of 1 eV.", "Some polarisation reaches 1 per μm at 2.94 eV, and at 3.22 eV all of them do, a spread of 0.29 eV. By axis, it is first reached at 2.96 eV across c and 3.19 eV along c.", "Up to 10 eV, the mean ε₂, smoothed by 0.1 eV, has 5 peaks, of which the lowest in energy and the most prominent are 0.23 at 3.3 eV, 0.75 at 5.2 eV, 0.72 at 6.6 eV and 4.1 at 8.4 eV.", "Sunlight (AM1.5G) offers 2.3 mA/cm² above the band gap of 2.93 eV, of which a film 500 nm thick on a mirror, with no reflection at its front, absorbs 1.5. With only the radiative loss of a perfect absorber with that gap, a film's efficiency would be 3.7%. That is as uncertain as the absorption near the edge.", "The shift exceeds the gap that it corrects, so the strength of the absorption near the edge is uncertain. Where that absorption is strong, the index is uncertain too, even at long wavelengths. In a magnet one shift for all transitions is crude, and those within an ion's own shell, which colour many such crystals, are missing. Its magnetic order, with its orbitals, has less symmetry than the given structure, and so adds to any difference between polarisations. Domains, or warmth, would average that part out. With Pu, spin–orbit coupling could lower the edge by anything from almost nothing to about 1.2 eV, and no value from this spectrum is corrected for that. If p, d or f levels of Pu and W form a band edge, spin–orbit coupling mixes them, which can brighten a weak or forbidden transition, though not one that parity forbids, and can shrink the spread between polarisations. r²SCAN misplaces the f levels of Pu, so the transitions from or to them are unreliable.", "The order of its spins splits polarisations that the given structure makes alike, so the spread of the onsets is unsure, and the birefringence may owe something to that order.", "The remaining notes are on the crystal's structure and ground state.", "The ground state's moments on plutonium are the spins alone, without the orbital moments that spin–orbit coupling brings. The real moments on plutonium, and their order, may be quite different, or they may vanish.", "The magnetic order is undecided, since the lowest states are too close to rank with confidence.", "A distortion to a lower symmetry strains the crystal by up to 0.2% and shifts atoms by up to 0.01 Å, which is averaged out in the structure that is given."]}, "run_times": {"this_property": ["HSE06 single point with band energies, 2 runs (12 atoms, 45 k-points, bands at 5 k-points, spin-polarised): 3.0 to 5.3 min each on 16 vCPUs (Intel Xeon).", "PBEsol+U single point, 2 runs (12 atoms, 16 k-points, spin-polarised): 10 to 39 s each on 4 vCPUs (Intel Xeon).", "PBEsol+U search for the lowest filling of the orbitals (12 atoms, 16 k-points, spin-polarised, light settings): 2.7 min on 4 vCPUs (Intel Xeon).", "r²SCAN single point with independent-particle optics, 2 runs (12 atoms, 245 k-points, spin-polarised): 76 s (1 k-point for the optics, 33 empty bands) and 5.5 min (53 empty bands, k·p interpolation between the k-points) on 16 vCPUs (Intel Xeon).", "Together these used 4.3 vCPU-hours."]}}